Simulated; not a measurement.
{"formula": "AgMg2AlSe4", "space_group": "I-42m", "property": "band gap under pressure", "method": {"name": "r²SCAN+rVV10, from cells of slightly less and more volume with the shape and atoms relaxed, at 0 K", "program": "dft", "known_error": "In our tests of r²SCAN on nine mostly stiff crystals without moments, the gap's dE/d ln V was on average 1.0 eV from the measured one and its dE/dP 7 meV per GPa, though a soft crystal's error per GPa can be many times that."}, "notes": ["The remaining notes are on the crystal's structure and ground state.", "r²SCAN+rVV10 puts Cu's and Ag's filled d levels too high, so such a compound's gap is typically 0.6 to 1.1 eV too narrow, and can close."], "values": {"gap_slope_with_pressure_meV_per_GPa": 72.7, "gap_slope_with_log_volume_eV": -4.03, "least_direct_gap_slope_with_log_volume_eV": -3.76, "hydrostatic_bulk_modulus_GPa": 55.5}, "structure": {"cell": {"a": 5.971, "c": 11.289}, "sites": [["Ag", "2a", 0, 0, 0], ["Mg", "4d", 0, 0.5, 0.25], ["Al", "2b", 0, 0, 0.5], ["Se", "8i", 0.2305, 0.2305, 0.3775]], "relaxed_in": "r²SCAN+rVV10", "starting_structure": "a calculated one from the Alexandria database"}, "ground_state": {"method": "r²SCAN+rVV10", "program": "dft", "energy_above_hull_meV_per_atom": 10, "band_gap_eV": 2.38, "magnetic_order": "none"}, "notes_on_the_results": {"notes": ["With 2% less and more volume (steps of 0.02 in ln V), and the shape and atoms relaxed, the pressure changes by +1.16 and −1.06 GPa, which is a bulk modulus of 55.5 GPa. Each 1% of volume changes a by 0.29% and c by 0.42%.", "The r²SCAN+rVV10 gap changes by +81 meV when squeezed and by −80 meV when stretched, so dE/d ln V is −4.03 eV and dE/dP is 72.7 meV per GPa.", "The least direct gap changes by +76 meV when squeezed and by −74 meV when stretched, so its dE/d ln V is −3.76 eV and its dE/dP is 67.7 meV per GPa."]}, "run_times": {"this_property": ["r²SCAN+rVV10 relaxation in a fixed cell, 7 runs (8 atoms, 200 k-points): from 7 s to 28 s (both of those: 1 step) on 16 vCPUs (AMD EPYC), summing to 96 s.", "r²SCAN+rVV10 single point with band energies, 3 runs (8 atoms, 75 k-points, bands at 39 k-points): 14 to 27 s each on 4 vCPUs, summing to 55 s.", "Together these used 29 vCPU-minutes."]}}